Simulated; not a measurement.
{"formula": "CsGa2Bi2", "space_group": "I4/mmm", "property": "electric field gradients and quadrupole couplings", "method": {"name": "r²SCAN+rVV10", "program": "dft", "known_error": "In our tests on 74 crystals, 83 quadrupole couplings of various elements lay typically 10% from the measured ones, and within 25% four times in five, though small ones can be far off."}, "notes": ["The gradients are for atoms at rest. Vzz is the tensor's principal value of largest size. A coupling is the size of eQVzz/h, for the isotope's tabulated quadrupole moment Q (Stone, IAEA, INDC(NDS)-0833, 2021, and for Bi arXiv:2503.19488). The gradients are calculated with harder PAW data than usual, which can change the gradients at elements other than Bi by about a tenth.", "Spin–orbit coupling is left out, which can move the gradients at and beside Bi. In our tests it moved some heavy elements' by next to nothing, and Bi's in Bi₂Se₃ by over half."], "caution": "Some of these results are doubtful; see the notes after them.", "structure": {"cell": {"a": 4.721, "c": 15.303}, "sites": [["Cs", "2a", 0, 0, 0], ["Ga", "4d", 0, 0.5, 0.25], ["Bi", "4e", 0, 0, 0.3562]], "relaxed_in": "r²SCAN+rVV10", "starting_structure": "a calculated one from the Open Quantum Materials Database"}, "values": {"sites": {"Cs": {"Vzz_1e21_V_per_m2": -1.96, "asymmetry": 0.0, "isotope": "133Cs", "quadrupole_coupling_size_MHz": 0.162, "highest_NQR_line_MHz": 0.035}, "Ga": {"Vzz_1e21_V_per_m2": -2.07, "asymmetry": 0.0, "isotope": "69Ga", "quadrupole_coupling_size_MHz": 8.56, "highest_NQR_line_MHz": 4.28}, "Bi": {"Vzz_1e21_V_per_m2": -16.7, "asymmetry": 0.0, "Vzz_axis": "along c", "isotope": "209Bi", "quadrupole_coupling_size_MHz": 171, "highest_NQR_line_MHz": 28.5}}}, "ground_state": {"method": "r²SCAN+rVV10", "program": "dft", "energy_above_hull_meV_per_atom": 0, "magnetic_order": "none"}, "notes_on_the_results": {"notes": ["By Löwdin's projections, Bi's p orbital along the axis of Vzz holds 1.19 electrons, and the two across it 1.07 each on average. These counts move charge from anions to cations, so they compare only between sites with like neighbours, and to about 0.03 electron. In our tests an imbalance of under 0.2 electron followed the gradient poorly.", "At Cs and Ga, a coarser mesh of k-points may change the gradient by up to a quarter, or by 0.04 × 10²¹ V/m² where it is small.", "The remaining notes are on the crystal's structure and ground state.", "Spin–orbit coupling takes the ground state's density of states at the Fermi level from 0.13 to 0.17 per eV per atom."]}, "run_times": {"this_property": ["r²SCAN+rVV10 single point with electric field gradients (5 atoms, 2,304 k-points, 800 eV cutoff): 36 s on 16 vCPUs (Intel Xeon).", "r²SCAN+rVV10 single point with electric field gradients (5 atoms, 1,125 k-points, 800 eV cutoff): 2.3 min on 4 vCPUs (Intel Xeon).", "r²SCAN+rVV10 single point (5 atoms, 512 k-points): 20 s on 4 vCPUs (Intel Xeon).", "Together these used 20 vCPU-minutes."]}}